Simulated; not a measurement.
{"formula": "BaZn2", "space_group": "Imma", "property": "relaxed structure and formation energy", "method": {"name": "r²SCAN", "program": "dft", "known_error": "On alloys and other crystals with few anions or none in our tests, it missed measured formation enthalpies by 0.05 eV per atom and volumes by 1.5% on average. Its competing phases and elements may have used any of our builds. Put on one zero, their energies agreed within 0.13 meV per atom in nine of ten, but about one magnetic run in fifty ended in another state."}, "notes": ["A learned potential took the relaxation's first steps, and DFT finished it. No distortion of lower symmetry was looked for, except any that an order of spins or orbitals brings, so the crystal may be unstable against one.", "The hull is built from a list of measured and predicted phases of these elements, in the same method. Most of those were relaxed by a learned potential and then loosely by DFT, which in a few left the potential's cell as it was.", "The states at the Fermi level are averaged over about 0.1 eV.", "The formation energy is relative to bcc Ba and hcp Zn."], "caution": "Some of these results are doubtful; see the notes after them.", "values": {"formation_energy_eV_per_atom": -0.202, "energy_above_hull_meV_per_atom": 26, "cohesive_energy_eV_per_atom": 1.86, "band_gap_eV": 0.0, "states_at_fermi_level_per_eV_per_atom": 0.54, "unenhanced_sommerfeld_coefficient_mJ_per_K2_per_mol_of_atoms": 1.27, "density_g_per_cm3": 5.76, "volume_Å3_per_atom": 25.76, "magnetic_order": "none", "dimensions_of_bonding": 3, "is_polar": false, "nearest_neighbours_Å": {"Zn–Zn": 2.69, "Ba–Zn": 3.3}, "neighbours": {"Ba": "12 Zn at 3.30 to 3.76 Å and 2 Ba at 3.77 Å", "Zn": "4 Zn (1 at 2.69, 1 at 2.71 and 2 at 2.91 Å) and 6 Ba at 3.30 to 3.76 Å"}, "lowest_mixture_of_other_formulas": [{"formula": "Ba2Zn3", "space_group": "Immm", "share_of_atoms": 0.714, "formation_energy_eV_per_atom": -0.215, "structure_is_from": "Alexandria"}, {"formula": "BaZn5", "space_group": "Cmcm", "share_of_atoms": 0.286, "formation_energy_eV_per_atom": -0.26, "structure_is_from": "the Materials Project"}], "energy_above_that_mixture_meV_per_atom": 26}, "structure": {"cell": {"a": 5.051, "b": 8.12, "c": 7.537}, "sites": [["Ba", "4e", 0, 0.25, 0.0643], ["Zn", "8h", 0, 0.0834, 0.6543]], "relaxed_in": "r²SCAN", "before_relaxation": {"source": "a calculated one from the Alexandria database", "space_group": "Imma", "cell": {"a": 5.045, "b": 8.134, "c": 7.853}, "sites": [["Ba", "4e", 0, 0.25, 0.0572], ["Zn", "8h", 0, 0.0775, 0.6605]]}}, "notes_on_the_results": {"notes": ["Another structure of this formula, one from the Materials Project in space group C2/c, lies 1 meV per atom below the crystal, which counts as a tie, and has nearly the same volume.", "The relaxed crystal is itself among the listed phases, one built by analogy with a form of SrZn₂.", "No lower state came from starting with parallel spins."]}, "run_times": {"relaxation_and_ground_state": ["The learned potential PET-MAD, first guess at the structure, which DFT may not use (6 atoms): 10 s on 4 vCPUs (Intel Xeon).", "r²SCAN single point, 5 runs (6 atoms): from 15 s (256 k-points, light settings) to 28 s (256 k-points, spin-polarised, light settings) on 4 vCPUs (Intel Xeon), summing to 1.8 min.", "r²SCAN relaxation (6 atoms, 256 k-points, 5 steps): 30 s on 4 vCPUs (Intel Xeon).", "r²SCAN single point with band energies (6 atoms, 288 k-points, bands at 224 k-points): 16 s on 16 vCPUs (Intel Xeon).", "Together these used 14 vCPU-minutes."]}}